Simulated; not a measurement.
{"material": "bilayer TiS₂", "family": "van der Waals bilayers", "design": {"layer": "TiS2"}, "joint": "bilayer TiS₂", "method": "Two layers in vacuum, at 0 K, with their atoms and lattice relaxed in r²SCAN+rVV10 (PAW, 500 eV, and 700 eV for the lattice). They are also pressed up to 1.2 Å closer and relaxed again, and the lower minimum is kept. Stiffnesses are those between the layers' centres of mass, with each plane of atoms free to move as a whole, and that for shear is the mean of two directions. The parted layers keep the joint's lattice. Where a crystal has two unlike gaps that alternate, only one is calculated. Band gaps are found on a k-mesh, where any spin–orbit shift is r²SCAN's, and any shift to HSE06 is interpolated from a mesh that may be coarser. Energies and forces have no spin–orbit coupling or dipole correction. No other stacking, magnetic order or charge-density wave is sought.", "check_against_measurements": {"summary": "Against the shear modes of few-layer graphene, hBN and 18 stacks of chalcogenides, measured by Raman scattering or pump and probe, the mean shear stiffness was 38% off in a change between two of them, and it met the check's bar only without Bi₂Te₃ (Zhao et al., 2014), which had been set aside beforehand. It was too low in every case, and by 26 to 62% in the tellurides, among them MnBi₂Te₄ (Bartram et al., 2022), the only magnet or ternary, and one crystal's softer direction was threefold off (Froehlicher et al., 2017). Against breathing modes the normal stiffness was too low in 17 of 20 crystals, and most of its error is from Bi₂Te₃ and MnBi₂Te₄, whose measurements others contradict. The gap was 0.15 Å wider on average than 26 bulk crystals' (Crystallography Open Database), or 0.08 Å without the four whose outermost atoms are pnictogens. The work of separation missed its bar, and at 0.19 J/m² off in a change did no better than predicting none.", "properties": {"shear stiffness": {"bar": "met", "least_change_taken_as_resolved": "40%"}, "normal stiffness": {"bar": "missed, with an error in a change of 76% on all 20 crystals, against a bar of 28%, and 104% for predicting no change", "least_change_taken_as_resolved": "80%"}, "gap between the layers": {"bar": "missed, with an error in a change of 0.33 Å, against a bar of 0.15, and 0.64 for predicting no change", "least_change_taken_as_resolved": "0.35 Å"}}, "failed": {"work of separation": "an error in a change of 0.19 J/m², against a bar of 0.10 and 0.19 for predicting no change"}}, "start": "The layers began as they lie in a measured crystal (the Crystallography Open Database's entry 1537865; Ehrlich, Zeitschrift für anorganische und allgemeine Chemie 260, 1, 1949). Their gap began at 2.85 Å. Once relaxed, they were pressed 1.2 Å closer and relaxed again, which led to the same energy, within 0.002 J/m².", "spins": "The calculation has no spin polarisation.", "k_mesh": [18, 18], "values": {"normal_stiffness_GPa_per_nm": 70.7, "breathing_mode_per_cm": 46.4, "breathing_mode_share_of_rigid_motion": 1.0, "shear_stiffness_GPa_per_nm": 22.5, "shear_modes_per_cm": [26.2, 26.2], "gap_between_outermost_nuclei_angstrom": 2.95, "nearest_atoms": "S–S", "nearest_distance_angstrom": 3.55, "work_of_separation_J_per_m2": 0.323, "rigid_pull_angstrom_and_J_per_m2": [[-0.3625, 0.0715], [-0.1825, 0.0148], [-0.0025, 0.0], [0.1775, 0.0094], [0.3575, 0.0317], [0.5375, 0.0595], [0.7175, 0.0886], [0.8975, 0.1165], [1.0775, 0.1422]], "one_layer_as_it_lies_in_the_joint": {"method": "HSE06 plus r²SCAN's spin–orbit shift", "band_gap_eV": 0.77}, "bilayer": {"method": "HSE06 plus r²SCAN's spin–orbit shift", "band_gap_eV": 0.7}}, "structure_before_relaxing": {"lattice_angstrom": [[3.412, 0.0, 0.0], [-1.706, 2.9549, 0.0], [0.0, 0.0, 22.68]], "symbols": ["Ti", "S", "S", "Ti", "S", "S"], "positions_angstrom": [[0.0, 0.0, 8.492], [1.706, 0.985, 7.069], [0.0, 1.97, 9.916], [0.0, 0.0, 14.188], [1.706, 0.985, 12.764], [0.0, 1.97, 15.611]], "layer": [0, 0, 0, 1, 1, 1]}, "structure": {"lattice_angstrom": [[3.4105, 0.0, 0.0], [-1.7052, 2.9535, 0.0], [0.0, 0.0, 22.68]], "symbols": ["Ti", "S", "S", "Ti", "S", "S"], "positions_angstrom": [[0.0, 0.0, 8.462], [1.705, 0.985, 7.054], [0.0, 1.969, 9.866], [0.0, 0.0, 14.221], [1.705, 0.985, 12.816], [0.0, 1.969, 15.628]], "layer": [0, 0, 0, 1, 1, 1]}, "run_times": ["r²SCAN+rVV10 relaxation of the lattice in the DFT code, 2 runs (6 atoms): 61 to 136 s each on 4 vCPUs (Intel Xeon).", "r²SCAN+rVV10 relaxation, 3 runs (3 to 6 atoms): 10 to 25 s each on 4 vCPUs (Intel Xeon).", "r²SCAN+rVV10 single points, 6 runs (6 atoms): 68 to 332 s each on 4 vCPUs (Intel Xeon).", "r²SCAN+rVV10 band edges, 4 runs (3 to 6 atoms): 3 to 5 s each on 16 vCPUs (AMD EPYC, Intel Xeon).", "r²SCAN spin–orbit band edges, 2 runs (3 to 6 atoms): 9 to 12 s each on 16 vCPUs (AMD EPYC, Intel Xeon).", "HSE06 band edges, 2 runs (3 to 6 atoms): 8 to 13 s each on 16 vCPUs (AMD EPYC)."]}